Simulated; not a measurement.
{"formula": "Ba2WO3F4", "space_group": "Cc", "property": "orbital make-up of the electronic states", "method": {"name": "r²SCAN, with Löwdin's projections of the states", "program": "our DFT code", "known_error": "In our tests on 61 crystals, our DFT code and VASP agreed within 0.05 eV on a centre and 1 point on a share nine times in ten, but another choice of orbitals often changes a share by 10 to 60% of itself, and typically moves a centre by 0.1 eV, or by 0.3 for an early metal's d and 0.7 for a metal's p."}, "notes": ["Our DFT code projects the states on free atoms' orbitals, made orthogonal by Löwdin's method, and our own script averages over energy, so counts and shares are approximate.", "A shell's centre is the mean energy of the middle 80% of its filled states, over all its element's atoms, and its marks are the means around their 10% and 90% points. Its count includes its share of the bonds, so a formally empty shell has one too.", "What a shell has below the lowest energy that is counted, as in the 2s bands of N, O and F, is left out, so its count can be short.", "Energies are from the valence-band top, and states are counted down to −12 eV, or −17 for Ba 5p. A shell may have gaps between its marks, so its centre is a mean and needn't be a level. Weight in a distant band can pull a mark far out, and the centre too.", "The shares of the highest filled and the lowest empty state are means over any states that are degenerate with them. Those within 0.3 eV can differ, since a flatter band nearby can outweigh that state.", "The rest of the states lies in shells that aren't named, such as most elements' outer s, or in no orbital, as between the atoms. Most metals' empty p shells aren't projected on, so their neighbours' counts and shares take in part of that weight.", "The empty d shell of Ba is projected on for the shares, and not for the counts.", "The d shell of Ba is wide enough to take in part of the neighbours' states, so its weight in the filled states can be too high.", "These states are calculated without spin–orbit coupling, which would split Ba 5p and W 5d.", "The remaining notes are on the crystal's structure and ground state.", "In a wide-gap oxide of Ti, V, Nb, Ta, Mo or W, the gap in r²SCAN is typically 0 to 15% below the measured edge of absorption, by our tests.", "With spin–orbit coupling a gap in r²SCAN is usually too narrow, so it needn't be nearer the real one than the gap without."], "structure": {"cell": {"a": 11.479, "b": 9.44, "c": 7.185, "beta": 126.06}, "sites": [["Ba", "4a", 0, 0.1181, 0], ["Ba", "4a", 0.2078, 0.3244, 0.6718], ["W", "4a", 0.3828, 0.031, 0.5482], ["O", "4a", 0.0584, 0.4077, 0.1782], ["O", "4a", 0.2834, 0.1835, 0.3928], ["O", "4a", 0.3674, 0.0606, 0.7918], ["F", "4a", 0.0021, 0.1509, 0.3783], ["F", "4a", 0.1884, 0.0832, 0.8926], ["F", "4a", 0.32, 0.4628, 0.0568], ["F", "4a", 0.4617, 0.1664, 0.1901]], "relaxed_in": "r²SCAN", "starting_structure": "a calculated one from the Materials Project"}, "values": {"filled_shells": {"Ba 5p": {"electrons_per_atom": 6.0, "centre_eV": -9.02, "lower_mark_eV": -9.2, "upper_mark_eV": -8.0}, "W 5d": {"electrons_per_atom": 3.0, "centre_eV": -3.58, "lower_mark_eV": -5.0, "upper_mark_eV": -1.7}, "O 2p": {"electrons_per_atom": 4.8, "centre_eV": -1.75, "lower_mark_eV": -4.3, "upper_mark_eV": -0.2}, "F 2p": {"electrons_per_atom": 5.8, "centre_eV": -1.56, "lower_mark_eV": -3.8, "upper_mark_eV": -0.5}}, "shares_within_0.3_eV_of_the_valence_band_top_percent": {"O 2p": 69, "F 2p": 27, "Ba 5d": 1, "the rest": 2}, "shares_within_0.3_eV_of_the_conduction_band_bottom_percent": {"W 5d": 67, "O 2p": 25, "F 2p": 3, "Ba 5d": 2, "the rest": 3}, "shares_of_the_highest_filled_state_percent": {"O 2p": 90, "F 2p": 8, "Ba 5d": 1, "the rest": 1}, "shares_of_the_lowest_empty_state_percent": {"W 5d": 70, "O 2p": 21, "F 2p": 4, "Ba 5d": 2, "the rest": 4}}, "ground_state": {"method": "r²SCAN", "program": "our DFT code", "energy_above_hull_meV_per_atom": 0, "magnetic_order": "none"}, "notes_on_the_results": {"notes": ["The highest energy at which Ba 5p holds most of the states is −8.71 eV, and the next band begins 2.65 eV above that."]}, "run_times": {"this_property": ["Our DFT code, r²SCAN single point with density of states, 2 runs (20 atoms, 80 k-points, 810-point k-mesh for the density of states): 1.9 to 2.2 min each on 16 vCPUs (Intel Xeon).", "Of these, the runs added for the analysis of the shells used 36 vCPU-minutes.", "Of these, the runs added for the analysis of the band edges used 30 vCPU-minutes."]}}